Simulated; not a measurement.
{"formula": "LiMnCrO4", "space_group": "Imma", "property": "orbital make-up of the electronic states", "method": {"name": "r²SCAN+U (U = 1.7 eV on Mn and 1 eV on Cr), with Löwdin's projections of the states", "program": "our DFT code", "known_error": "In our tests on eleven compounds of Cr to Ni, VASP's U, which acts on other orbitals than our DFT code's, gave the d states 1 to 9 points more of the valence edge, in one made the lowest empty state another band's, and moved the d states' centre up by up to 0.4 eV and the anion's p down by up to 0.6 in the five where those were compared, while another choice of orbitals often changes a share by 10 to 60% of itself."}, "notes": ["Our DFT code projects the states on free atoms' orbitals, made orthogonal by Löwdin's method, and our own script averages over energy, so counts and shares are approximate.", "A shell's centre is the mean energy of the middle 80% of its filled states, over all its element's atoms, and its marks are the means around their 10% and 90% points. Its count includes its share of the bonds, so a formally empty shell has one too.", "What a shell has below the lowest energy that is counted, as in the 2s bands of N, O and F, is left out, so its count can be short.", "Energies are from the valence-band top, and states are counted down to −12 eV. A shell may have gaps between its marks, so its centre is a mean and needn't be a level. Weight in a distant band can pull a mark far out, and the centre too.", "The U lowers the filled states of the shell that it acts on and raises the empty ones, so these figures depend on its size.", "The shares of the highest filled and the lowest empty state are means over any states that are degenerate with them. Those within 0.3 eV can differ, since a flatter band nearby can outweigh that state.", "The rest of the states lies in shells that aren't named, such as most elements' outer s, or in no orbital, as between the atoms. Most metals' empty p shells aren't projected on, so their neighbours' counts and shares take in part of that weight.", "The remaining notes are on the crystal's structure and ground state.", "A non-collinear magnetic order, of which none was calculated, may be lower.", "In our tests on oxides, the gap in r²SCAN with a U missed measured ones by 0.5 eV on average, and was about as often too wide as too narrow.", "r²SCAN+U can choose the wrong magnetic order, or give one to a crystal that really has none."], "values": {"filled_shells": {"Mn 3d": {"electrons_per_atom": 4.8, "centre_eV": -4.7, "lower_mark_eV": -6.6, "upper_mark_eV": -2.2}, "Cr 3d": {"electrons_per_atom": 4.1, "centre_eV": -2.14, "lower_mark_eV": -5.4, "upper_mark_eV": -0.3}, "O 2p": {"electrons_per_atom": 5.0, "centre_eV": -3.62, "lower_mark_eV": -5.8, "upper_mark_eV": -1.6}}, "shares_within_0.3_eV_of_the_valence_band_top_percent": {"Cr 3d": 61, "O 2p": 34, "Mn 3d": 1, "the rest": 3}, "shares_within_0.3_eV_of_the_conduction_band_bottom_percent": {"Mn 3d": 51, "O 2p": 38, "Cr 3d": 3, "the rest": 7}, "shares_of_the_highest_filled_state_percent": {"Cr 3d": 58, "O 2p": 38, "Mn 3d": 2, "the rest": 2}, "shares_of_the_lowest_empty_state_percent": {"Mn 3d": 53, "O 2p": 34, "Cr 3d": 4, "the rest": 9}}, "structure": {"cell": {"a": 5.752, "b": 5.827, "c": 8.206}, "sites": [["Li", "4e", 0, 0.25, 0.6173], ["Mn", "4c", 0.25, 0.25, 0.25], ["Cr", "4a", 0, 0, 0], ["O", "8h", 0, 0.0307, 0.242], ["O", "8i", 0.2305, 0.25, 0.0193]], "relaxed_in": "r²SCAN+U (U = 1.7 eV on Mn and 1 eV on Cr)", "starting_structure": "a calculated one from the Alexandria database"}, "ground_state": {"method": "r²SCAN+U", "program": "our DFT code", "energy_above_hull_meV_per_atom": 0, "magnetic_order": "antiferromagnetic"}, "run_times": {"this_property": ["Our DFT code, r²SCAN+U single point with density of states (28 atoms, 75 k-points, 700-point k-mesh for the density of states, spin-polarised): 96 s on 16 vCPUs (AMD EPYC)."]}}